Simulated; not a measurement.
{"formula": "Cd2Ge2AsP3", "space_group": "C2", "property": "Seebeck coefficient against doping and temperature", "of": {"carriers": "holes"}, "method": {"name": "Boltzmann equation at a constant relaxation time, on r²SCAN's bands with spin–orbit coupling", "program": "The DFT code and BoltzTraP2 26.3.1", "known_error": "In our tests on 18 doped crystals with gaps under 1 eV in r²SCAN, it missed 76 measured coefficients by 24 μV/K in the median, and nine in ten by under 100."}, "notes": ["BoltzTraP2 interpolated the bands from 396 k-points that symmetry leaves distinct, and misses further points near the edges by about 2 meV.", "Each mass is that of one parabolic band with as many holes and the same conductivity or Seebeck coefficient.", "The values without an axis are for grains of all orientations side by side. In so low a symmetry the axes are the conductivity's principal ones, which are found anew at each doping and temperature.", "While one sign of carrier conducts, the coefficient depends on how the relaxation time changes with energy, and not on its length. The second set of values has scattering in proportion to the density of states, which in doped crystals missed measurements by more, nearly always falling short, and sometimes had the wrong sign.", "Doping only moves the Fermi level in the static crystal's bands, which is crude at 10²¹ per cm³. Phonon drag and polarons are left out, and whether the crystal can be so doped or so heated isn't calculated."], "caution": "Some of these results are doubtful; see the notes after them.", "structure": {"cell": {"a": 12.357, "b": 5.797, "c": 5.834, "beta": 117.71}, "sites": [["Cd", "4c", 0.1293, 0, 0.8706], ["Ge", "4c", 0.1266, 0.4874, 0.3812], ["As", "2a", 0, 0.7151, 0], ["P", "2b", 0, 0.2738, 0.5], ["P", "4c", 0.2495, 0.2395, 0.2846]], "relaxed_in": "r²SCAN", "starting_structure": "a calculated one from the Open Quantum Materials Database"}, "values": {"net_doping_per_cm3": [1e+18, 1e+19, 1e+20, 1e+21], "seebeck_coefficient_microvolt_per_K": {"300 K": [366, 200, 107, 49], "600 K": [542, 351, 196, 91], "900 K": [629, 447, 266, 125]}, "seebeck_coefficient_with_scattering_by_density_of_states_microvolt_per_K": {"300 K": [258, 90, 24, 8], "600 K": [394, 205, 68, 16], "900 K": [328, 291, 124, 30]}, "seebeck_coefficient_by_axis_microvolt_per_K": {"best conducting": {"300 K": [340, 174, 94, 49], "600 K": [513, 324, 179, 90], "900 K": [609, 425, 250, 124]}, "second": {"300 K": [402, 231, 112, 47], "600 K": [561, 368, 200, 89], "900 K": [636, 452, 267, 124]}, "third": {"300 K": [395, 224, 121, 51], "600 K": [570, 378, 218, 94], "900 K": [651, 470, 286, 128]}}, "conductivity_over_relaxation_time_1e18_per_ohm_m_s": {"300 K": [0.092, 0.81, 6.1, 44], "600 K": [0.065, 0.63, 5.6, 41], "900 K": [0.052, 0.51, 4.8, 37]}, "conductivity_over_relaxation_time_by_axis_1e18_per_ohm_m_s": {"best conducting": {"300 K": [0.16, 1.3, 7.5, 47], "600 K": [0.088, 0.83, 6.6, 44], "900 K": [0.062, 0.61, 5.5, 39]}, "second": {"300 K": [0.066, 0.65, 6.2, 42], "600 K": [0.059, 0.59, 5.5, 40], "900 K": [0.05, 0.5, 4.7, 36]}, "third": {"300 K": [0.054, 0.52, 4.7, 42], "600 K": [0.049, 0.48, 4.6, 40], "900 K": [0.044, 0.44, 4.2, 36]}}, "undoped_seebeck_coefficient_microvolt_per_K": {"600 K": -485, "900 K": -327}, "undoped_seebeck_coefficient_with_scattering_by_density_of_states_microvolt_per_K": {"600 K": -781, "900 K": -520}, "undoped_seebeck_coefficient_by_axis_microvolt_per_K": {"best conducting": {"600 K": -427, "900 K": -306}, "second": {"600 K": -500, "900 K": -330}, "third": {"600 K": -542, "900 K": -349}}, "undoped_conductivity_over_relaxation_time_1e18_per_ohm_m_s": {"600 K": 0.00027, "900 K": 0.012}, "undoped_conductivity_over_relaxation_time_by_axis_1e18_per_ohm_m_s": {"best conducting": {"600 K": 0.00032, "900 K": 0.013}, "second": {"600 K": 0.00026, "900 K": 0.011}, "third": {"600 K": 0.00024, "900 K": 0.011}}, "undoped_carriers_of_each_sign_per_cm3": {"600 K": 820000000000000.0, "900 K": 4.7e+16}, "fermi_level_below_the_valence_band_top_eV": {"300 K": [-0.04, 0.03, 0.14, 0.34], "600 K": [-0.16, -0.04, 0.1, 0.32], "900 K": [-0.33, -0.15, 0.04, 0.29]}, "conductivity_mass_in_electron_masses": {"300 K": [0.31, 0.35, 0.46, 0.65], "600 K": [0.43, 0.44, 0.51, 0.69], "900 K": [0.54, 0.55, 0.59, 0.76]}, "seebeck_mass_in_electron_masses": {"300 K": [0.37, 0.45, 0.84, 1.6], "600 K": [0.73, 0.77, 1.0, 1.6], "900 K": [1.1, 1.1, 1.2, 1.6]}, "highest_power_factor_over_relaxation_time_1e10_W_per_m_K2_s": {"300 K": 10, "600 K": 34, "900 K": 58}, "doping_at_that_power_factor_per_cm3": {"300 K": 1e+21, "600 K": 9e+20, "900 K": 9e+20}, "seebeck_coefficient_at_that_power_factor_microvolt_per_K": {"300 K": 49, "600 K": 95, "900 K": 131}, "with_a_coefficient_of_at_least_100_microvolt_per_K": {"highest_power_factor_over_relaxation_time_1e10_W_per_m_K2_s": {"300 K": 7.4, "600 K": 34}, "doping_at_that_power_factor_per_cm3": {"300 K": 1e+20, "600 K": 8e+20}, "seebeck_coefficient_at_that_power_factor_microvolt_per_K": {"300 K": 101, "600 K": 101}}, "gap_of_these_bands_eV": 0.93}, "ground_state": {"method": "r²SCAN", "program": "dft", "energy_above_hull_meV_per_atom": 3, "magnetic_order": "none"}, "notes_on_the_results": {"notes": ["The undoped crystal's own electrons and holes change the coefficient by 10 μV/K or more up to 10¹⁸ per cm³ at 900 K, and the second set's often at heavier doping and lower temperature too. Those values hang on the gap, and on giving electrons and holes the same relaxation time. r²SCAN usually makes a gap too narrow. HSE06 gives these bands a gap of 1.34 eV.", "The bands have a gap of 0.93 eV, against a gap of 0.95 eV without spin–orbit coupling.", "Within 0.3 eV of their top, the valence bands have maxima at Γ (one valley) and at Γ (one valley, 0.20 eV lower).", "The undoped values hang on the gap, and the coefficient above all on the assumption that electrons and holes have the same relaxation time. At 600 and 900 K they hold only for a perfect crystal, since a real one's defects can outnumber so few carriers. At 300 K the gap is too wide for the sums to give them.", "The highest power factor is sought among the dopings of 10¹⁷ to 10²¹ per cm³ that give the coefficient the carriers' own sign, and leave the Fermi level within 0.5 eV of the gap. At 300 K it is still rising at one of those limits. At 300 and 600 K its coefficient is under 100 μV/K in size, so the carriers' own conduction of heat would leave a poor thermoelectric.", "The remaining notes are on the crystal's structure and ground state.", "At its size, the gap in r²SCAN is typically 20 to 40% too narrow, by our tests, and can be under half the real one."]}, "run_times": {"this_property": ["r²SCAN+SOC single point with band energies, 4 runs (8 atoms, 120 k-points): from 25 s (bands at 53 k-points) to 50 s (bands at 168 k-points) on 16 vCPUs (AMD EPYC), summing to 2.5 min.", "BoltzTraP2, band interpolation and Boltzmann transport (8 atoms, 14 bands, 396 irreducible k-points): 27 s on 4 vCPUs (AMD EPYC).", "BoltzTraP2, band interpolation and search for valleys (8 atoms, 14 bands, 396 irreducible k-points): 19 s on 4 vCPUs (AMD EPYC).", "Together these used 42 vCPU-minutes."]}}